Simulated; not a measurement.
{"formula": "SrCr2P2", "space_group": "I4/mmm", "property": "magnetocrystalline anisotropy and orbital moments", "method": {"name": "r²SCAN with spin–orbit coupling, in the projected form, by second variation, summed by tetrahedra", "program": "dft", "known_error": "On 20 ferromagnetic metals in our tests, given their measured structures and orders, it had the measured easy direction for 16 and the anisotropy constant within a factor of two for 10, but another order can reverse its sign. r²SCAN has no unique form for spins that can tilt. On 60 random magnets with small cells, in the DFT code but with smearing, older PAW data and coarser k-meshes, the spin–orbit part in its multicollinear form, which we trust less, differed from the projected form's by a median of 21%, and had the other sign for 6. In the projected form, second variation came within 10% of self-consistent runs for 56 of the 58 of those that had both."}, "notes": ["These values belong to the calculated collinear order, which may well not be the real one, and another order would have others.", "In the calculated order, spins are opposed in all of the Cr–Cr pairs at 2.80 Å and in none at 3.96 Å. The real crystal's pattern can be another.", "The anisotropy is for 0 K, and includes the dipolar energy. We haven't tested the orbital moments against measurements.", "The remaining notes are on the crystal's structure and ground state.", "r²SCAN can give a metal moments that are too large, or that the real one lacks, and can choose the wrong order.", "r²SCAN's large moments on Cr made several metals' volumes over 5% too large in our tests."], "structure": {"cell": {"a": 3.957, "c": 12.054}, "sites": [["Sr", "2a", 0, 0, 0], ["Cr", "4d", 0, 0.5, 0.25], ["P", "4e", 0, 0, 0.3611]], "relaxed_in": "r²SCAN", "starting_structure": "a calculated one, made by putting other elements into a structure from the Materials Project or the Crystallography Open Database and relaxing it with the learned potential PET-OMat"}, "values": {"anisotropy_constant_MJ_per_m3": 0.31, "anisotropy_energy_meV_per_magnetic_atom": 0.09, "easy_axis": "c", "direction_is_clear_of_the_k_point_error": true, "orbital_moments_μB": {"spins along c": {"Cr": -0.012}, "spins along a": {"Cr": -0.014}}}, "ground_state": {"method": "r²SCAN", "program": "dft", "energy_above_hull_meV_per_atom": 0, "magnetic_order": "antiferromagnetic"}, "notes_on_the_results": {"notes": ["Spin–orbit coupling is added to the collinear state by second variation. In r²SCAN the spin moments within atomic spheres are Cr ±2.74 μB.", "The easy axis is c. Spins at right angles to it, along a, cost 0.090 meV per magnetic atom more, so K = 0.306 MJ/m³, to within about 0.009 from the k-points and how they are summed.", "In meV per magnetic atom, the energy along a less that along c is made of +0.048 from spin–orbit coupling in second variation with smearing, +0.000 from removing the smearing and +0.043 from the dipolar fields between the atoms (without a sample's shape). Half the change in each element's spin–orbit energy is Sr −0.002, Cr +0.038, P +0.012. That splits what two elements cause together equally between them, and would add up to the first part if second order were exact.", "Orbital moments are means over a site's atoms, projected on orthogonalised (Löwdin) atomic orbitals, in second variation, and positive where parallel to the atom's spin.", "The dipolar part is summed over the spin density of the run without spin–orbit coupling. It leaves out each atom's field on itself, taking an atom to be all the points that lie nearest to it. With touching spheres as the atoms, it would be +0.047 meV per magnetic atom, in place of +0.043.", "In its projected form, r²SCAN sees the spin density only along the direction that is being tested, so a tilt of the spins away from that direction has no exchange field.", "The finest k-mesh has 1,600 points. The directions' energies are summed on it by tetrahedra, which have no smearing but converge more slowly with the k-mesh. The density, the spin and orbital moments and the elements' shares have a Gaussian smearing of 0.1 eV. The PAW data and the cutoff, of 528 eV, are the defaults of the DFT code."]}, "run_times": {"this_property": ["r²SCAN single point (10 atoms, 200 k-points, spin-polarised): 17 s on 4 vCPUs (Intel Xeon).", "NumPy and SciPy, dipolar sum over the spin density: 5 s on 4 vCPUs (Intel Xeon).", "r²SCAN single point with force-theorem magnetic anisotropy, continued from the converged state (10 atoms, 200 k-points, 1,600-point k-mesh for the non-self-consistent bands, spin-polarised): 4.3 min on 4 vCPUs (Intel Xeon).", "Together these used 19 vCPU-minutes."]}}